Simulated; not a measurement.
{"formula": "Re4Si7", "space_group": "Cm", "property": "band gap", "method": {"name": "HSE06, without phonons or spin–orbit coupling, but for the values that name the coupling", "program": "dft", "known_error": "In our tests on 27 semiconductors to which it gave under 1 eV, HSE06 missed the measured gap by 0.2 eV on average."}, "notes": ["HSE06's band edges were sought on its k-mesh, at points where the ground state's bands lie at or near their edges, and where its own levels pointed to a narrower gap. So a place that symmetry doesn't fix is usually taken from those bands, and is only rough.", "The change that spin–orbit coupling makes to the gap is from HSE06 made self-consistent with it.", "In our tests on 16 gaps under 4 eV, HSE06 with the coupling was 0.2 eV narrower than measured on average, and it can be 1 eV narrower in an ionic crystal.", "Coordinates of k are in the reciprocal axes of the conventional cell.", "The remaining notes are on the crystal's structure and ground state.", "The ground state's two gaps alone don't show whether spin–orbit coupling has inverted the bands."], "caution": "The crystal's structure or ground state is in some doubt; see the notes after the results.", "structure": {"cell": {"a": 23.246, "b": 3.122, "c": 8.311, "beta": 92.63}, "sites": [["Re", "2a", 0, 0, 0], ["Re", "2a", 0.1178, 0, 0.8586], ["Re", "2a", 0.2455, 0, 0.7341], ["Re", "2a", 0.369, 0, 0.6117], ["Re", "2a", 0.4954, 0, 0.4799], ["Re", "2a", 0.6193, 0, 0.3753], ["Re", "2a", 0.7488, 0, 0.2482], ["Re", "2a", 0.8689, 0, 0.1177], ["Si", "2a", 0.0376, 0, 0.286], ["Si", "2a", 0.0771, 0, 0.5733], ["Si", "2a", 0.2002, 0, 0.4341], ["Si", "2a", 0.2813, 0, 0.0326], ["Si", "2a", 0.3298, 0, 0.3183], ["Si", "2a", 0.4506, 0, 0.185], ["Si", "2a", 0.5276, 0, 0.7794], ["Si", "2a", 0.5799, 0, 0.0792], ["Si", "2a", 0.6628, 0, 0.6644], ["Si", "2a", 0.6797, 0, 0.0223], ["Si", "2a", 0.7854, 0, 0.5359], ["Si", "2a", 0.8247, 0, 0.8312], ["Si", "2a", 0.9148, 0, 0.4157], ["Si", "2a", 0.9248, 0, 0.7935]], "relaxed_in": "r²SCAN", "starting_structure": "a calculated one from the Materials Project"}, "values": {"band_gap_eV": 0.52, "gap_type": "indirect", "valence_top_at": "zone-boundary point k = (1, 0, 0)", "conduction_bottom_at": "near k = (1, 0.17, 0)", "least_direct_gap_eV": 0.76, "least_direct_gap_at": "near k = (0.58, 0, −0.21)", "band_gap_with_spin_orbit_eV": 0.41, "least_direct_gap_with_spin_orbit_eV": 0.71}, "measured": ["Measured on ReSi1.75 (alloy, triclinic, P1): band gap 0.12 eV (298 K, indirect, optical measurements).", "Measured on ReSi1.75 (alloy, triclinic, P1): smallest direct gap 0.36 eV (298 K, optical measurements)."], "ground_state": {"method": "r²SCAN", "program": "dft", "energy_above_hull_meV_per_atom": 71, "band_gap_eV": 0.15, "band_gap_with_spin_orbit_eV": 0.08, "magnetic_order": "none"}, "notes_on_the_results": {"notes": ["The remaining notes are on the crystal's structure and ground state.", "The crystal lies 71 meV per atom above another structure of this formula, one from the Materials Project in space group Cm too but with its atoms arranged differently."]}, "run_times": {"this_property": ["HSE06 single point with band energies, 3 runs (22 atoms, 80 k-points): from 46 s (bands at 11 k-points) to 51 s (bands at 10 k-points) on 32 vCPUs (AMD EPYC), summing to 2.5 min.", "HSE06 single point with band energies, 6 runs (22 atoms): from 38 s (20 k-points, bands at 8 k-points) to 53 s (36 k-points, bands at 9 k-points) on 16 vCPUs (AMD EPYC), summing to 4.3 min.", "HSE06+SOC single point with band energies, 2 runs (22 atoms, 36 k-points): 3.6 min (bands at 5 k-points) and 4.0 min (bands at 3 k-points) on 32 vCPUs (AMD EPYC).", "Together these used 6.5 vCPU-hours."]}}